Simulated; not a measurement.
{"formula": "SrAl2Si2O8", "space_group": "C2/c", "property": "spin–orbit splittings at the band edges", "method": {"name": "r²SCAN with spin–orbit coupling", "program": "dft", "known_error": "In our tests on 11 semiconductors with no atom heavier than tellurium, r²SCAN's split-off energies were typically 5% under the measured ones (in Carrier and Wei, arXiv:cond-mat/0403409), while its gaps are usually too narrow, and its spin splittings have had only one test against measurement (Sakano et al., arXiv:1205.3005)."}, "notes": ["The bands, and so the gap, were made self-consistent with spin–orbit coupling, with no atom moved.", "The crystal has an inversion, which with time reversal keeps every level twofold, so no band's spins are split.", "Coordinates of k are in the reciprocal axes of the conventional cell.", "The remaining notes are on the crystal's structure and ground state.", "A real form can lie above another if it is made at high pressure or temperature. DFT can also misrank two forms, as r²SCAN puts rutile above anatase, and hcp Co above bcc.", "The gap in r²SCAN is typically 20 to 30% too narrow, by our tests."], "values": {"r²SCAN_gap_without_the_coupling_eV": 5.42, "r²SCAN_gap_with_the_coupling_eV": 5.42, "valence_top_at": "near k = (0.58, 0, 0.17)", "conduction_bottom_at": "Γ", "valence_spin_splitting_meV": 0, "valence_spin_splitting_coefficient_α_eV_Å": 0, "conduction_spin_splitting_meV": 0, "conduction_spin_splitting_coefficient_α_eV_Å": 0}, "structure": {"cell": {"a": 13.088, "b": 13, "c": 8.405, "beta": 99.95}, "sites": [["Sr", "8f", 0.1847, 0.2473, 0.202], ["Al", "8f", 0.0799, 0.3704, 0.5231], ["Al", "8f", 0.1332, 0.0728, 0.8863], ["Si", "8f", 0.0786, 0.1371, 0.5126], ["Si", "8f", 0.1416, 0.4237, 0.8992], ["O", "8f", 0.0461, 0.1319, 0.9948], ["O", "8f", 0.0545, 0.3742, 0.9923], ["O", "8f", 0.1078, 0.25, 0.4473], ["O", "8f", 0.1196, 0.0593, 0.3876], ["O", "8f", 0.1318, 0.4532, 0.3952], ["O", "8f", 0.1386, 0.1242, 0.6969], ["O", "8f", 0.1437, 0.3754, 0.7224], ["O", "8f", 0.2498, 0.3785, 0.0042]], "relaxed_in": "r²SCAN", "starting_structure": "a calculated one from the Materials Project"}, "ground_state": {"method": "r²SCAN", "program": "dft", "energy_above_hull_meV_per_atom": 9, "magnetic_order": "none"}, "notes_on_the_results": {"notes": ["Without the coupling, neither edge is a threefold level that lies clear of the other bands, so no split-off energy is given.", "The remaining notes are on the crystal's structure and ground state.", "The crystal lies 9 meV per atom above another structure of this formula, one from OQMD in space group P2_1/c."]}, "run_times": {"this_property": ["r²SCAN+SOC single point with band energies (52 atoms, 18 k-points, with a search for the band edges over many further k-points): 34 s on 16 vCPUs (AMD EPYC)."]}}